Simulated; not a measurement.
{"formula": "YTiO3", "space_group": "Pnma", "property": "relaxed structure and ground state", "method": {"name": "HSEsol", "program": "dft", "in_general": "The crystal is relaxed with density functional theory in a plane-wave PAW code, using HSEsol, a hybrid of PBEsol with a quarter of exact exchange at short range, with spin. DFT starts from a learned potential's guess (PET-MAD or PET-OMat) where that lies near the starting structure, and from the starting structure too where the guess goes far. A few collinear magnetic orders are tried wherever a moment survives, and the relaxation keeps the starting symmetry unless such an order lowers it. All this is at 0 K, for perfectly ordered crystals, without zero-point energy, spin–orbit coupling, a Hubbard U or long-range dispersion forces. Here r²SCAN relaxes each crystal first and searches its magnetic orders. HSEsol then relaxes it again on a coarser k-mesh, and its energy is corrected to the usual mesh by the change that r²SCAN shows between the two. In HSE06, where we tested it, that leaves an error of about 2 meV per atom in an insulator, and up to 20 in a metal. Where both functionals give a crystal no moments and a gap of over 0.15 eV, and r²SCAN shows that the coarser mesh displaces its structure, that is corrected in the same way.", "caveats": ["HSEsol keeps HSE06's screening length, which HSE06's authors chose partly by its agreement with 13 solids' measured band gaps, and this crystal may have been among them."]}, "values": {"volume_Å3_per_atom": 11.22, "density_g_per_cm3": 5.47, "formation_energy_eV_per_atom": -3.527, "band_gap_eV": 1.9, "least_direct_gap_eV": 1.98, "magnetic_order": "ferromagnetic", "net_spin_moment_μB_per_formula_unit": 1.0, "largest_atomic_spin_moment_μB": 0.65}, "structure": {"cell": {"a": 5.671, "b": 7.511, "c": 5.267}, "sites": [["Y", "4c", 0.0757, 0.25, 0.4754], ["Ti", "4a", 0, 0, 0], ["O", "4c", 0.4567, 0.25, 0.6234], ["O", "8d", 0.1907, 0.5578, 0.6904]], "relaxed_in": "HSEsol", "starting_structure": "a measured one from the Crystallography Open Database", "before_relaxation": {"space_group": "Pnma", "cell": {"a": 5.689, "b": 7.609, "c": 5.335}, "sites": [["Y", "4c", 0.0734, 0.25, 0.4789], ["Ti", "4a", 0, 0, 0], ["O", "4c", 0.4575, 0.25, 0.6209], ["O", "8d", 0.1906, 0.5582, 0.6903]]}}, "measured": ["Measured at 293 K: a = 5.689 Å, b = 7.609 Å and c = 5.335 Å (Hester et al., Acta Crystallographica B, 1997; COD 2101923). The relaxed volume is 2.9% smaller. In the measured cell, the relaxed fractional coordinates put every atom within 0.03 Å of its measured place."], "notes_on_the_results": {"notes": ["Relaxed YTiO₃: space group Pnma, 20 atoms in the primitive cell, 11.22 Å³ per atom, 5.47 g/cm³", "Neighbours: Y has 8 O at 2.22 to 2.66 Å [1 more O at 3.22 Å]. Ti has 6 O (4 at 2.00 and 2 at 2.07 Å) [TiO₆ octahedron, angles 86 to 94°]. O1 has 2 Ti at 2.00 Å (139° apart) and 2 Y at 2.22 and 2.30 Å. O2 has 2 Ti at 2.00 and 2.07 Å and 3 Y (1 at 2.26, 1 at 2.47 and 1 at 2.66 Å). The shortest Y–Ti distance is 3.05 Å, Y–Y 3.70 Å and Ti–Ti 3.76 Å.", "Formation energy: −3.527 eV per atom, from hcp Y (space group P6_3/mmc, ferromagnetic in the lowest state that our search found in HSEsol, unlike the real metal), ω-Ti (space group P6/mmm, ferrimagnetic in the lowest state that our search found in HSEsol, unlike the real metal; HSEsol puts this form 27 meV per atom lower than hcp Ti) and O₂ molecules.", "Magnetism: ferromagnetic, with a net moment of 1.00 μB per formula unit (μ₀M = 0.208 T). The pairs that O bridges at over 140° are Ti–O–Ti at 3.87 Å (144°). The moments within atomic spheres, whose radii are about 0.4 of each atom's shortest bond and so grow with it, are Ti 0.65 μB. r²SCAN searched the magnetic orders from 18 collinear starts, and its best with opposed spins was then relaxed in HSEsol too. In HSEsol that lies 3.0 meV per Ti above parallel spins. In r²SCAN itself, the best order with opposed spins lies 10.2 meV per Ti above parallel spins. The parallel state has little or no gap there.", "r²SCAN had relaxed the crystal to 11.50 Å³ per atom.", "Band gap (HSEsol): 1.90 eV, indirect, from a point near k = (0.33, 0.33, 0) to Γ. Both edges belong to the majority spin. The least direct gap within one spin is 1.98 eV, at Γ. On this structure r²SCAN's gap is 0.12 eV, from a point near k = (0.41, 0.45, 0) to Γ, and its least direct gap within one spin is 0.28 eV. Here k is in the reciprocal axes of the conventional cell."]}, "run_times": {"this_calculation": ["r²SCAN single point, 7 runs (20 atoms): from 7 s (72 k-points, light settings) to 30 s (36 k-points, spin-polarised) on 4 vCPUs, summing to 2.3 min.", "r²SCAN single point, 23 runs (spin-polarised): from 7 s (20 atoms, 72 k-points, light settings) to 40 s (40 atoms, 100 k-points) on 16 vCPUs, summing to 8.7 min.", "r²SCAN relaxation, 2 runs (20 atoms, spin-polarised): 2.4 min (200 k-points, 4 steps) and 2.5 min (180 k-points, 7 steps) on 16 vCPUs (Intel Xeon).", "r²SCAN+U single point, 20 runs: from 5 s (20 atoms, 24 k-points, light settings) to 36 s (40 atoms, 18 k-points, spin-polarised, light settings) on 4 vCPUs (AMD EPYC), summing to 6.7 min.", "r²SCAN+U single point, 7 runs (spin-polarised): from 15 s (40 atoms, 16 k-points, light settings) to 73 s (40 atoms, 100 k-points) on 16 vCPUs, summing to 3.8 min.", "r²SCAN+U search for the lowest filling of the orbitals, 2 runs (20 atoms, 18 k-points, spin-polarised, light settings): 7 to 88 s each on 4 vCPUs (AMD EPYC).", "HSEsol single point, 4 runs (20 atoms, 32 k-points, spin-polarised): 2.3 to 4.5 min each on 16 vCPUs, summing to 14 min.", "PBEsol+U single point, 4 runs (20 atoms, 18 k-points, spin-polarised): 6 to 9 s each on 4 vCPUs (AMD EPYC), summing to 29 s.", "PBEsol+U search for the lowest filling of the orbitals, 2 runs (20 atoms, 18 k-points, spin-polarised, light settings): 42 to 74 s each on 4 vCPUs (AMD EPYC).", "HSEsol relaxation, 2 runs (20 atoms, 32 k-points, spin-polarised, 6 steps): 12 to 22 min each on 16 vCPUs.", "r²SCAN single point with band energies, 3 runs (20 atoms, 180 k-points, spin-polarised): from 16 s (bands at 30 k-points) to 50 s (bands at 117 k-points) on 16 vCPUs, summing to 82 s.", "HSEsol single point with band energies (20 atoms, 36 k-points, bands at 4 k-points, spin-polarised): 2.3 min on 16 vCPUs (AMD EPYC).", "Together these used 19 vCPU-hours."]}}